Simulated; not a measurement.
{"material": "AlN with Mg on 4.17% of the cation sites and V on 2.08% of the cation sites, stress-free", "wanted": "its permittivity, stiffness and piezoelectric constants", "series": ["AlN with 2 Mg on cation sites and 1 X on cation sites, in a cell of 48 formula units, stress-free: the element X changes", "AlN with 2 X on cation sites and 1 V on cation sites, in a cell of 48 formula units, stress-free: the element X changes", "AlN with 2n Mg on cation sites and n V on cation sites, in a cell of 48 formula units, stress-free: the number n changes"], "method": "Plane-wave PAW DFT in our DFT code, at 0 K, in a neutral periodic cell of 48 formula units, Al45Mg2VN48, with a smooth cutoff centred at 570 eV (510 in HSE06). Structures were searched with the learned potential PET-MAD, and relaxed on the forces of r²SCAN+rVV10. The cations are in one fixed quasi-random arrangement. The cell's a and c are relaxed, and it keeps its hexagonal shape. Values in r²SCAN, PBEsol, LDA and HSE06 are each relaxed again in that functional, on its own lattice. Gaps are between the last filled and the first empty level on four k-points that include Γ, after a search for lower electronic states. Optical permittivities and Born charges are by perturbation theory, on k-points that our DFT code refines. The ions' harmonic response, the stiffness and the Berry phases are by finite differences on the k-point (¼, ¼, ¼), and in HSE06 on those four points.", "definitions": "Permittivities are relative and at fixed strain, stiffnesses are at fixed field, and piezoelectric constants are the proper ones. All are those of one domain, with no part from moving walls, hopping defects or a change of phase. Axis 3 is c, from a cation to the anion that it bonds along c, and the tensors are averaged about it. d33f = e33/C33 and e31f = e31 − e33·C13/C33 are a clamped film's, kt² = e33²/(e33² + ε₀·ε33·C33), and the sound speed is the longitudinal one at open circuit. The effective polar frequency is that at which one vibration with all the Born charges' strength would give the ions' part of the permittivity. The shifts are means along axis 3, for a field or a strain along it, and linearity is tested only there. Coordinations are Hoppe's effective ones.", "known_errors": ["Mean errors of r²SCAN+rVV10 against measurements at room temperature, with marks that were set beforehand: undoped wurtzites' stiffness, 5% on 15 values (mark 10%); undoped wurtzites' piezoelectric constants, 17% on 6 values (mark 20%); undoped wurtzites' static permittivity, 8% on 5 values (mark 15%); AlScN's stiffness, 5% on 14 values (mark 10%) and 8% on 6 changes with doping (mark 50%); AlScN's piezoelectric constants e, 10% on 11 values (mark 20%) and 22% on 2 changes with doping (mark 50%); AlScN's piezoelectric constants d, 13% on 7 values (mark 30%); d33 in wurtzite alloys other than AlScN, 57% on 4 values (mark 30%), which misses; their gain in d33, 37% on 6 changes with doping (mark 50%); AlN alloys' coupling, 36% on 7 values (mark 30%) and 65% on 2 changes with doping (mark 50%), which misses; AlN alloys' sound speed, 6% on 5 values (mark 7%) and 20% on 3 changes with doping (mark 50%); AlN alloys' static permittivity, 19% on 8 values (mark 20%); wurtzites' optical permittivity, 12% on 11 values (mark 10%) and 37% on 5 changes with doping (mark 50%), which misses.", "For AlN and its alloys alone, the sizes were off by these amounts: static permittivity −35 to +15% (9 values); constants e −13 to +24% (14 values); constants d −22 to +28% (9 values); coupling −4 to +94% (7 values); stiffness −16 to +14% (19 values); optical permittivity −6 to −3% (3 values).", "Most alloys' measured values are films' or resonators', and laboratories differ by up to about half, so that error may not all be the method's. Strained films, GaN's piezoelectric constants and hosts other than AlN, GaN and ZnO weren't checked against measurements.", "Against denser k-meshes, in three alloys, the semilocal permittivities, stiffnesses and e33 moved by 0.2% at most, and the shears' e by under 2%.", "In 8 polar cells VASP, along our DFT code's patterns of shifts, differed on average by 12.6% in the ions' part of ε33, 1.2% in e33 and 0.3% in C33.", "In 12 nitride alloys, the standard deviation between two or three quasi-random arrangements was 0 to 8% in e33, 1 to 12% in d33f and 0 to 5% in ε33."], "phases": {"wurtzite": {"static_permittivity_33": {"r²SCAN+rVV10": 9.79, "r²SCAN": 9.82, "PBEsol": 10.54, "LDA": 10.27, "HSE06": 9.76}, "static_permittivity_11": {"r²SCAN+rVV10": 8.16, "r²SCAN": 8.19, "PBEsol": 8.72, "LDA": 8.51, "HSE06": 8.12}, "optical_permittivity_33": {"r²SCAN+rVV10": 4.62, "r²SCAN": 4.6, "PBEsol": 5.06, "LDA": 4.97, "HSE06": 4.47}, "optical_permittivity_11": {"r²SCAN+rVV10": 4.38, "r²SCAN": 4.36, "PBEsol": 4.76, "LDA": 4.67, "HSE06": 4.26}, "e33_C_per_m2": {"r²SCAN+rVV10": 1.55, "r²SCAN": 1.5, "PBEsol": 1.64, "LDA": 1.71, "HSE06": 1.56}, "e31_C_per_m2": {"r²SCAN+rVV10": -0.59, "r²SCAN": -0.57, "PBEsol": -0.63, "LDA": -0.66, "HSE06": -0.58}, "e15_C_per_m2": {"r²SCAN+rVV10": -0.3, "r²SCAN": -0.28, "PBEsol": -0.32, "LDA": -0.34, "HSE06": -0.3}, "d33_pm_per_V": {"r²SCAN+rVV10": 5.7, "r²SCAN": 5.5, "PBEsol": 6.8, "LDA": 6.8, "HSE06": 5.8}, "d31_pm_per_V": {"r²SCAN+rVV10": -2.3, "r²SCAN": -2.2, "PBEsol": -2.7, "LDA": -2.7, "HSE06": -2.3}, "d15_pm_per_V": {"r²SCAN+rVV10": -2.5, "r²SCAN": -2.4, "PBEsol": -3.0, "LDA": -3.1, "HSE06": -2.5}, "d33f_pm_per_V": {"r²SCAN+rVV10": 4.32, "r²SCAN": 4.19, "PBEsol": 4.98, "LDA": 4.96, "HSE06": 4.37}, "e31f_C_per_m2": {"r²SCAN+rVV10": -1.06, "r²SCAN": -1.01, "PBEsol": -1.17, "LDA": -1.22, "HSE06": -1.07}, "thickness_coupling_kt2_percent": {"r²SCAN+rVV10": 7.2, "r²SCAN": 6.8, "PBEsol": 8.0, "LDA": 8.5, "HSE06": 7.3}, "C33_GPa": {"r²SCAN+rVV10": 359, "r²SCAN": 359, "PBEsol": 329, "LDA": 344, "HSE06": 356}, "C11_GPa": {"r²SCAN+rVV10": 391, "r²SCAN": 390, "PBEsol": 362, "LDA": 380, "HSE06": 390}, "C12_GPa": {"r²SCAN+rVV10": 139, "r²SCAN": 136, "PBEsol": 135, "LDA": 143, "HSE06": 139}, "C13_GPa": {"r²SCAN+rVV10": 109, "r²SCAN": 107, "PBEsol": 108, "LDA": 114, "HSE06": 111}, "C44_GPa": {"r²SCAN+rVV10": 117, "r²SCAN": 118, "PBEsol": 106, "LDA": 111, "HSE06": 118}, "sound_speed_along_c_km_per_s": {"r²SCAN+rVV10": 10.86, "r²SCAN": 10.85, "PBEsol": 10.49, "LDA": 10.62, "HSE06": 10.82}, "gap_eV": {"r²SCAN+rVV10": 1.82, "r²SCAN": 1.82, "PBEsol": 1.57, "LDA": 1.56, "HSE06": 2.95}, "lattice_constants_A": {"r²SCAN+rVV10": [3.117, 4.98], "r²SCAN": [3.12, 4.987], "PBEsol": [3.126, 4.989], "LDA": [3.101, 4.949], "HSE06": [3.118, 4.976]}, "what_explains_them_in_r²SCAN+rVV10": {"c_over_a": 1.598, "mean_u": 0.3823, "least_and_most_buckling_of_a_column_A": [0.51, 0.62], "volume_per_cation_site_A3": 20.95, "density_g_per_cm3": 3.279, "by_element": {"Al": {"coordination": 4.0, "bond_A": 1.889, "bader_charge_e": 2.5, "born_charge_11_33_e": [2.55, 2.71], "shift_against_N_pm_per_MV_per_cm": 0.22, "shift_against_N_pm_per_percent_of_strain": 0.95}, "Mg": {"coordination": 4.0, "bond_A": 2.032, "bader_charge_e": 1.69, "born_charge_11_33_e": [1.82, 1.99], "shift_against_N_pm_per_MV_per_cm": 0.23, "shift_against_N_pm_per_percent_of_strain": 1.35}, "V": {"coordination": 4.0, "bond_A": 1.824, "bader_charge_e": 2.02, "born_charge_11_33_e": [3.02, 3.63], "shift_against_N_pm_per_MV_per_cm": 0.17, "shift_against_N_pm_per_percent_of_strain": 1.3}, "N": {"coordination": 3.9, "bond_A": 1.891, "bader_charge_e": -2.46, "born_charge_11_33_e": [-2.53, -2.7]}}, "effective_polar_frequency_11_33_per_cm": [661, 602], "ions'_part_of_the_permittivity_33": {"linear": 5.17, "between fields of ±1 MV/cm": 5.16}, "with_the_ions_clamped": {"e33_C_per_m2": -0.45, "C33_GPa": 459}, "ions'_part_of_e33_C_per_m2": {"linear": 2.0, "between strains of ±0.5%": 2.0}}}}, "changes": {"from": "AlN, stress-free", "the wurtzite phase's static permittivity along c": {"r²SCAN+rVV10": 0.64, "r²SCAN": 0.65, "PBEsol": 0.75, "LDA": 0.74, "HSE06": 0.61, "methods_agree_on_the_sign": "yes"}, "the wurtzite phase's e33, in C/m²": {"r²SCAN+rVV10": 0.04, "r²SCAN": 0.04, "PBEsol": 0.05, "LDA": 0.07, "HSE06": 0.03, "methods_agree_on_the_sign": "yes"}, "the wurtzite phase's d33 with its plane clamped, in pm/V": {"r²SCAN+rVV10": 0.4, "r²SCAN": 0.38, "PBEsol": 0.5, "LDA": 0.53, "HSE06": 0.35, "methods_agree_on_the_sign": "yes"}, "the wurtzite phase's thickness coupling kt², in %": {"r²SCAN+rVV10": 0.4, "r²SCAN": 0.4, "PBEsol": 0.4, "LDA": 0.6, "HSE06": 0.2, "methods_agree_on_the_sign": "yes"}, "the wurtzite phase's C33, in GPa": {"r²SCAN+rVV10": -25, "r²SCAN": -25, "PBEsol": -25, "LDA": -27, "HSE06": -25, "methods_agree_on_the_sign": "yes"}}, "r²SCAN+rVV10_structure_of_the_wurtzite_phase": {"cell_A": [[9.351, 0.0, 0.0], [0.0, 10.797, 0.0], [0.0, 0.0, 9.961]], "fractional_positions": {"Al": "0.0001 0.0008 0.9998; 0.1669 0.2502 0.9990; 0.0006 0.1668 0.2503; 0.1659 0.4150 0.2507; 0.0014 0.0000 0.5005; 0.1680 0.2512 0.5000; 0.0006 0.1674 0.7495; 0.1672 0.4171 0.7495; 0.0006 0.4993 0.9988; 0.1664 0.7502 0.9993; 0.0042 0.6636 0.2525; 0.1654 0.9164 0.2514; 0.9997 0.4986 0.5026; 0.1649 0.7511 0.5013; 0.0005 0.6658 0.7493; 0.1664 0.9174 0.7520; 0.3329 0.0002 0.9979; 0.5005 0.2506 0.0007; 0.3326 0.1676 0.2504; 0.4947 0.4140 0.2512; 0.4984 0.2487 0.5008; 0.3344 0.1646 0.7506; 0.3336 0.4993 0.0007; 0.5001 0.7493 0.9939; 0.3287 0.6642 0.2523; 0.5016 0.9213 0.2524; 0.3312 0.5003 0.5017; 0.4956 0.7529 0.5010; 0.3310 0.6664 0.7487; 0.4992 0.9175 0.7510; 0.6671 0.0007 0.9993; 0.8330 0.2494 0.9987; 0.6668 0.1672 0.2509; 0.8388 0.4139 0.2518; 0.6666 0.9996 0.5015; 0.8334 0.2481 0.5010; 0.6652 0.1655 0.7490; 0.8337 0.4171 0.7491; 0.6664 0.4997 0.9946; 0.8338 0.7505 0.9942; 0.8331 0.9224 0.2529; 0.6685 0.4948 0.5016; 0.8387 0.7535 0.5012; 0.6683 0.6670 0.7479; 0.8344 0.9181 0.7498", "Mg": "0.3324 0.0014 0.5002; 0.4993 0.4162 0.7481", "V": "0.6674 0.6668 0.2485", "N": "0.9987 0.0001 0.1900; 0.1652 0.2501 0.1892; 0.0001 0.1668 0.4408; 0.1642 0.4183 0.4400; 0.9998 0.0009 0.6918; 0.1668 0.2502 0.6916; 0.9997 0.1669 0.9407; 0.1667 0.4172 0.9414; 0.9997 0.5001 0.1900; 0.1661 0.7489 0.1900; 0.9982 0.6644 0.4413; 0.1550 0.9105 0.4370; 0.9997 0.4996 0.6924; 0.1647 0.7513 0.6922; 0.9992 0.6665 0.9416; 0.1647 0.9159 0.9439; 0.3336 0.9985 0.1911; 0.5016 0.2496 0.1917; 0.3323 0.1786 0.4353; 0.5011 0.4189 0.4411; 0.3323 0.9977 0.7054; 0.5001 0.2385 0.6873; 0.3337 0.1677 0.9436; 0.5009 0.4177 0.9554; 0.3315 0.5004 0.1928; 0.5049 0.7458 0.1919; 0.3329 0.6677 0.4402; 0.5117 0.9108 0.4369; 0.3220 0.5061 0.6874; 0.5009 0.7493 0.6907; 0.3333 0.6671 0.9420; 0.5017 0.9151 0.9440; 0.6677 0.0005 0.1897; 0.8330 0.2506 0.1901; 0.6677 0.1660 0.4404; 0.8341 0.4151 0.4397; 0.6680 0.9979 0.6923; 0.8331 0.2501 0.6915; 0.6669 0.1663 0.9410; 0.8331 0.4169 0.9420; 0.6685 0.5060 0.1947; 0.8294 0.7481 0.1929; 0.6683 0.6660 0.4304; 0.8335 0.9172 0.4411; 0.6785 0.5070 0.6859; 0.8343 0.7517 0.6903; 0.6677 0.6669 0.9410; 0.8337 0.9162 0.9418"}}, "run_times": ["one phase's search with PET-MAD, and its r²SCAN+rVV10 relaxations in our DFT code, 2 runs (96 atoms): 212 to 243 s each on 8 vCPUs (Intel Xeon).", "r²SCAN+rVV10 relaxations and responses to fields and strains, for 1 phase, in our DFT code (96 atoms): 742 s on 16 vCPUs (Intel Xeon).", "the phases relaxed again in r²SCAN, in our DFT code, with steps from PET-MAD (96 atoms): 95 s on 8 vCPUs (Intel Xeon).", "r²SCAN relaxations and responses to fields and strains, for 1 phase, in our DFT code (96 atoms): 473 s on 16 vCPUs (Intel Xeon).", "the phases relaxed again in PBEsol, in our DFT code, with steps from PET-MAD (96 atoms): 83 s on 8 vCPUs (Intel Xeon).", "PBEsol relaxations and responses to fields and strains, for 1 phase, in our DFT code (96 atoms): 357 s on 16 vCPUs (AMD EPYC).", "the phases relaxed again in LDA, in our DFT code, with steps from PET-MAD (96 atoms): 35 s on 8 vCPUs (AMD EPYC).", "LDA relaxations and responses to fields and strains, for 1 phase, in our DFT code (96 atoms): 881 s on 16 vCPUs (Intel Xeon).", "HSE06 relaxations and responses to fields and strains, for 1 phase, in our DFT code (96 atoms): 4,143 s on 16 vCPUs (Intel Xeon)."]}